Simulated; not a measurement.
{"formula": "Rb4NpI7", "space_group": "C2/m", "property": "relaxed structure and formation energy", "method": {"name": "r²SCAN+U (U = 1 eV on Np)", "program": "dft", "known_error": "On 18 oxides and halides of Np and Pu in our tests, each left out of the fit of its elements' energies, it missed measured formation enthalpies by 0.04 eV per atom on average, but, partly against estimated enthalpies, it put some halides 0.05 to 0.27 too low."}, "notes": ["A learned potential took the relaxation's first steps, and DFT finished it. No distortion of lower symmetry was looked for, except any that an order of spins or orbitals brings, so the crystal may be unstable against one.", "The values with spin–orbit coupling rest on a further run, with no atom moved and the spins started along c. All the others leave it out.", "The hull is built from a list of measured and predicted phases of these elements, in the same method. Most of those were relaxed by a learned potential and then loosely by DFT, which in a few left the potential's cell as it was.", "The energies of the metals with a U, and of O₂, F₂ and Cl₂, each have a shift that is fitted to measured formation enthalpies.", "In our tests on halides, partly against estimated enthalpies, the method favoured trivalent Np too much, by up to 0.25 eV per atom, which bears on the energy above the hull.", "A label such as Rb1 counts that element's sites, in the structure's order.", "The formation energy is relative to bcc Rb, Np's fitted energy and solid I₂.", "Our list of phases has no other structure of this formula, so none was compared.", "The moments on neptunium are the spins alone, without the orbital moment, which opposes the spin and is usually as large or larger. The real moments on neptunium, and their order, may be quite different, or they may vanish.", "Neptunium has no stable isotope, so this crystal is radioactive.", "The formation energy isn't corrected for spin–orbit coupling.", "In our tests on NpO₂ and PuO₂, the gap in r²SCAN+U was 0.9 to 1.4 eV too narrow (against the measured gaps in McCleskey et al., J. Appl. Phys. 113, 013515, 2013).", "r²SCAN+U can choose the wrong magnetic order, or give one to a crystal that really has none."], "caution": "Some of these results are doubtful; see the notes after them.", "structure": {"cell": {"a": 18.424, "b": 6.192, "c": 12.374, "beta": 105.78}, "sites": [["Rb", "4i", 0.244, 0, 0.6661], ["Rb", "4i", 0.4861, 0, 0.2939], ["Np", "2a", 0, 0, 0], ["I", "2b", 0, 0.5, 0], ["I", "4i", 0.1181, 0, 0.8606], ["I", "4i", 0.1203, 0, 0.232], ["I", "4i", 0.3545, 0, 0.4603]], "relaxed_in": "r²SCAN+U (U = 1 eV on Np)", "before_relaxation": {"source": "a calculated one from the Alexandria database", "space_group": "C2/m", "cell": {"a": 18.611, "b": 6.173, "c": 12.502, "beta": 105.39}, "sites": [["Rb", "4i", 0.2438, 0, 0.6669], ["Rb", "4i", 0.4866, 0, 0.2948], ["Np", "2a", 0, 0, 0], ["I", "2b", 0, 0.5, 0], ["I", "4i", 0.1156, 0, 0.8605], ["I", "4i", 0.1202, 0, 0.2254], ["I", "4i", 0.355, 0, 0.4611]]}}, "values": {"formation_energy_eV_per_atom": -1.598, "energy_above_hull_meV_per_atom": 61, "band_gap_eV": 2.5, "gap_is_direct": false, "least_direct_gap_eV": 2.61, "density_g_per_cm3": 3.59, "volume_Å3_per_atom": 56.6, "magnetic_order": "ferromagnetic", "kind_of_order_is_decided_in_this_method": false, "net_moment_μB_per_formula_unit": 4.0, "band_gap_with_spin_orbit_eV": 2.42, "dimensions_of_bonding": 3, "is_polar": false, "nearest_neighbours_Å": {"Np–I": 3.1, "Rb–I": 3.58}, "neighbours": {"Rb1": "6 I at 3.67 to 3.96 Å [RbI₆ octahedron, angles 71 to 113°]", "Rb2": "7 I at 3.58 to 4.16 Å", "Np": "6 I (2 at 3.10, 2 at 3.11 and 2 at 3.12 Å) [NpI₆ octahedron, angles 85 to 95°]", "I1": "2 Np at 3.10 Å (180° apart) and 2 Rb at 3.71 Å", "I2": "1 Np at 3.12 Å and 3 Rb (1 at 3.77 and 2 at 3.86 Å)", "I3": "1 Np at 3.11 Å and 4 Rb (2 at 3.96 and 2 at 4.16 Å)", "I4": "5 Rb at 3.58 to 3.71 Å"}, "lowest_mixture_of_other_formulas": [{"formula": "Rb2NpI5", "space_group": "Pnma", "share_of_atoms": 0.667, "formation_energy_eV_per_atom": -1.625, "structure_is_from": "Alexandria"}, {"formula": "RbI", "space_group": "Fm-3m", "share_of_atoms": 0.333, "formation_energy_eV_per_atom": -1.728, "structure_is_from": "the Materials Project"}], "energy_above_that_mixture_meV_per_atom": 61}, "notes_on_the_results": {"notes": ["Through its 6 I, Np shares corners with 2 Np (Np–I–Np 180°). That count leaves out Rb.", "The magnetic order is undecided, since the lowest states are too close to rank with confidence.", "Occupations of the f shells' natural orbitals, out of 1 for each spin, with U = 1 eV on Np: Np, majority 1.00 × 4, 0.05, 0.03, 0.01 and minority 0.04, 0.03 × 2, 0.01 × 3, 0.00. These 5f orbitals are found without spin–orbit coupling, which would mix them, so the real states are combinations of them.", "The electrons with a U may settle in several states, and this is the lowest that a search found in this cell.", "The band gap is indirect, from Γ to the zone-boundary point k = (0.5, 0.5, 0). Both edges of the gap belong to the majority spin. The least direct gap within one spin lies at the zone-boundary point k = (0.5, 0.5, −0.5). Here k is in the reciprocal axes of the conventional cell."]}, "run_times": {"relaxation_and_ground_state": ["The learned potential PET-OMat, first guess at the structure, which DFT may not use (12 atoms): 13 s on 4 vCPUs (Intel Xeon).", "r²SCAN+U single point, 7 runs (12 atoms, spin-polarised): from 60 s (16 k-points, light settings) to 20 min (16 k-points) on 4 vCPUs (Intel Xeon), summing to 33 min.", "r²SCAN+U single point, 6 runs (spin-polarised, light settings): from 32 s (24 atoms, 8 k-points) to 92 s (48 atoms, 6 k-points) on 16 vCPUs (Intel Xeon), summing to 5.5 min.", "r²SCAN+U search for the lowest filling of the orbitals, 2 runs (12 atoms, 9 k-points, spin-polarised, light settings): 1.8 to 11 min each on 4 vCPUs (Intel Xeon).", "r²SCAN+U relaxation, 4 runs (spin-polarised): from 2.5 min (12 atoms, 60 k-points, 2 steps) to 6.1 min (24 atoms, 36 k-points, 2 steps) on 16 vCPUs (Intel Xeon), summing to 18 min.", "r²SCAN+U single point with band energies, 3 runs (12 atoms, spin-polarised): from 47 s (12 k-points, bands at 16 k-points) to 2.3 min (72 k-points, bands at 58 k-points) on 16 vCPUs (Intel Xeon), summing to 4.4 min.", "r²SCAN+U+SOC single point with band energies (12 atoms, 12 k-points, bands at 16 k-points): 4.7 min on 16 vCPUs (Intel Xeon).", "Together these used 12 vCPU-hours."]}}